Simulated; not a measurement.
{"material": "Pm-3m ErMg(110) on C2/m Sr₂Ru₃O₁₀(110)", "family": "joints between two conductors", "design": {"substrate": "Sr2Ru3O10", "film": "ErMg", "fit": 1}, "method": "Our DFT code. r²SCAN+rVV10 with PAW at 480 eV and a dipole correction, on two stoichiometric slabs that meet at one interface, in vacuum. Each slab is about 12 Å thick. The learned potential PET-MAD, with D3, thins the strained film, relaxes each slab's far face, and searches the placings of a few stored endings. It moves a magnetic metal, and some other magnets, only as a whole, and those thin as a usual metal does. For up to three pairs of endings, DFT then relaxes up to 6 Å on each side of the interface, with the rest of the film rigid, and the same atoms of each slab alone. The values are those of the pair with the highest work of separation less the cost of its two cuts, which is the potential's less what the bare slabs gain in DFT. The crystals were relaxed once beforehand in VASP's r²SCAN+rVV10, and PET-MAD ranked their faces.", "check_against_measurements": {"summary": "The works were compared with published values for 30 pairs. The 6 pairs of solid elements, whose values rest on estimated surface energies, were 0.27 J/m² off (root mean square), but the 24 of a metal on a carbide, nitride or boride, mostly measured as liquid drops and then raised by 28% (the median by which the solid metals' calculated surface energies exceed their liquids' measured surface tensions), were 1.3 J/m² too high on average, and their differences hardly beat predicting none (1.15 against 1.26 J/m²). The work functions of 41 faces, nearly all of elements, were 0.31 eV off, and 0.11 eV too low on average. Works between other compounds, and the distance, are unchecked. About a fifth of the library was added after this comparison: most of its magnets, ordered alloys and semimetals, every crystal of over 24 atoms, and those with Pr, Nd or a noble gas.", "properties": {"work of separation": {"bar": "missed, with an error in a change of 1.18 J/m², against a bar of 0.45 and 1.44 for predicting no change", "least_change_taken_as_resolved": "1.45 J/m²"}, "contact potential": {"bar": "missed, with an error in a change of 0.41 eV, against a bar of 0.30 and 0.82 for predicting no change", "least_change_taken_as_resolved": "0.45 eV"}}}, "known_limit": "Where our DFT code holds a lanthanide's 4f shell in the core, it uses pslibrary's PAW files with an added f projector. That projector was set by agreement with VASP, so a repeat in VASP isn't wholly independent.", "no_result": "In the learned potential PET-MAD the two crystals' atoms mix at once, so the search found no abrupt interface."}